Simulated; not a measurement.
{"formula": "Y2SiO5", "space_group": "P2_1/c", "property": "surface energy and band edges", "of": {"face": "(1 0 -1)", "termination": "O, with 2 O at 0.46 Å beneath it as cut"}, "method": {"name": "r²SCAN on a slab, with HSE06 for the band edges that are marked so", "program": "dft", "known_error": "In our tests on ten faces, ionisation energies were on average 0.4 eV off in HSE06 and 0.8 in r²SCAN, and up to 1.1 and 1.7 too low (MgO), and seven faces' affinities 0.3 and 0.4 eV off on average, and up to 0.9 and 1.2; the surface energy is untested."}, "notes": ["The band edges are the crystal's own, and leave out the face's states in the gap.", "The cut breaks 15.1 Y–O (2.25 to 2.52 Å) bonds per nm², for the two new faces together.", "The slab is bare and stoichiometric. A learned potential (PET-OMat) chose its cut and starting positions, from which r²SCAN relaxed it, with its middle held. A reconstruction may have been missed.", "The remaining notes are on the crystal's structure and ground state.", "The gap in r²SCAN is typically 20 to 30% too narrow, by our tests."], "caution": "The crystal's structure or ground state is in some doubt; see the notes after the results.", "values": {"surface_energy_J_per_m2": 0.88, "ionisation_energy_eV": 6.8, "electron_affinity_eV": 1.4, "ionisation_energy_hse06_eV": 7.57, "electron_affinity_hse06_eV": 1.05, "gap_at_face_eV": 5.05, "filled_surface_states_above_valence_top_eV": 0.25, "empty_surface_states_below_conduction_bottom_eV": 0.1, "tensile_surface_stress_averaged_over_directions_N_per_m": 2.3, "outer_atoms_move_out_from_slab_middle_A": {"O": -0.05}}, "structure": {"cell": {"a": 9.051, "b": 6.872, "c": 6.689, "beta": 106.13}, "sites": [["Y", "4e", 0.0268, 0.1253, 0.2325], ["Y", "4e", 0.3763, 0.1394, 0.0621], ["Si", "4e", 0.2995, 0.5884, 0.0277], ["O", "4e", 0.1153, 0.6352, 0.9922], ["O", "4e", 0.1139, 0.119, 0.94], ["O", "4e", 0.292, 0.0713, 0.3404], ["O", "4e", 0.3747, 0.0487, 0.728], ["O", "4e", 0.3961, 0.7188, 0.5216]], "relaxed_in": "r²SCAN", "starting_structure": "a calculated one from the Open Quantum Materials Database", "slab": {"atoms": 96, "thickness_A": 18.1, "surface_cell": {"a": 6.87, "b": 9.64, "gamma": 90.0}}}, "ground_state": {"method": "r²SCAN", "program": "dft", "energy_above_hull_meV_per_atom": 12, "magnetic_order": "none"}, "notes_on_the_results": {"notes": ["The remaining notes are on the crystal's structure and ground state.", "The crystal lies 12 meV per atom above another structure of this formula, a measured one (COD 1542007) in space group C2/c."]}, "run_times": {"this_property": ["The learned potential PET-OMat, first guess at the structure, which DFT may not use (32 atoms): 13 s on 4 vCPUs (AMD EPYC).", "The learned potential PET-OMat, screening and relaxations of candidate slabs, 4 runs: from 5.7 min (at most 200 atoms, 1 face) to 19 min (at most 128 atoms, 15 faces) on 16 vCPUs (AMD EPYC), summing to 39 min.", "r²SCAN relaxation in a fixed cell, 6 runs (cell with vacuum): from 24 s (64 atoms, 9 k-points, 6 steps) to 57 s (96 atoms, 6 k-points, 6 steps) on 16 vCPUs (AMD EPYC), summing to 3.8 min.", "r²SCAN single point, 8 runs (cell with vacuum): from 13 s (64 atoms, 9 k-points) to 54 s (96 atoms, 9 k-points) on 16 vCPUs (AMD EPYC), summing to 3.7 min.", "r²SCAN single point, 4 runs: from 17 s (32 atoms, 3×3×3 k-mesh) to 49 s (64 atoms, 4 k-points, cell with vacuum) on 4 vCPUs (AMD EPYC), summing to 1.7 min.", "r²SCAN single point with band energies, 3 runs (96 atoms, 9 k-points, cell with vacuum): from 45 s (bands at 16 k-points) to 1.8 min (bands at 17 k-points) on 16 vCPUs (AMD EPYC), summing to 3.6 min.", "r²SCAN single point with band energies, 2 runs (32 atoms, bands at 1 k-point): 10 s (18 k-points) and 12 s (3×3×3 k-mesh) on 4 vCPUs (AMD EPYC).", "HSE06 single point with band energies (32 atoms, 18 k-points, bands at 2 k-points): 33 s on 16 vCPUs (AMD EPYC).", "HSE06 single point, 3 runs (64 atoms, 4 k-points, cell with vacuum): 15 to 48 min each on 16 vCPUs (AMD EPYC), summing to 79 min.", "Together these used 35 vCPU-hours.", "These runs were for 3 cuts of its faces together."]}}